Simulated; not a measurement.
{"formula": "RbHgInBr4", "space_group": "C2/m", "property": "electric field gradients and quadrupole couplings", "method": {"name": "r²SCAN+rVV10", "program": "dft", "known_error": "These runs use's own PAW data, which differ from the ground state's."}, "notes": ["The gradients are for atoms at rest. Vzz is the tensor's principal value of largest size. A coupling is the size of eQVzz/h, for the isotope's tabulated quadrupole moment Q (Stone, IAEA, INDC(NDS)-0833, 2021). A site's number counts its element's sites in the structure's order.", "Spin–orbit coupling is left out, which can move the gradients at and beside Hg and In. In our tests it moved some heavy elements' by next to nothing, and Bi's in Bi₂Se₃ by over half.", "We haven't compared a gradient at Hg with measurement, so the known error doesn't cover it.", "The remaining notes are on the crystal's structure and ground state.", "The gap of a halide in r²SCAN+rVV10 is typically 25 to 35% too narrow, by our tests."], "caution": "Some of these results are doubtful; see the notes after them.", "structure": {"cell": {"a": 16.512, "b": 7.594, "c": 8.719, "beta": 107.17}, "sites": [["Rb", "4i", 0.1896, 0, 0.2244], ["Hg", "4i", 0.5095, 0, 0.8156], ["In", "4i", 0.1477, 0, 0.6917], ["Br", "4i", 0.0407, 0, 0.8447], ["Br", "4i", 0.2917, 0, 0.9039], ["Br", "8j", 0.1326, 0.2668, 0.5154]], "relaxed_in": "r²SCAN+rVV10", "starting_structure": "a calculated one from the Alexandria database"}, "values": {"sites": {"Rb": {"Vzz_1e21_V_per_m2": -1.61, "asymmetry": 0.89, "isotope": "87Rb", "quadrupole_coupling_size_MHz": 5.19, "highest_NQR_line_MHz": 2.92}, "Hg": {"Vzz_1e21_V_per_m2": -4.49, "asymmetry": 0.35, "Vzz_axis": "towards a neighbouring Hg", "isotope": "201Hg", "quadrupole_coupling_size_MHz": 42.0, "highest_NQR_line_MHz": 21.4}, "In": {"Vzz_1e21_V_per_m2": 2.45, "asymmetry": 0.76, "isotope": "115In", "quadrupole_coupling_size_MHz": 45.8, "highest_NQR_line_MHz": 7.26}, "Br1": {"Vzz_1e21_V_per_m2": 35.2, "asymmetry": 0.11, "isotope": "79Br", "quadrupole_coupling_size_MHz": 263, "highest_NQR_line_MHz": 132}, "Br2": {"Vzz_1e21_V_per_m2": 32.7, "asymmetry": 0.07, "isotope": "79Br", "quadrupole_coupling_size_MHz": 244, "highest_NQR_line_MHz": 122}, "Br3": {"Vzz_1e21_V_per_m2": 35.9, "asymmetry": 0.09, "isotope": "79Br", "quadrupole_coupling_size_MHz": 268, "highest_NQR_line_MHz": 134}}}, "ground_state": {"method": "r²SCAN+rVV10", "program": "dft", "energy_above_hull_meV_per_atom": 82, "magnetic_order": "none"}, "notes_on_the_results": {"notes": ["Where the asymmetry is near 1, Vzz's sign and axis say little.", "The remaining notes are on the crystal's structure and ground state.", "The crystal's relaxation moved far from the starting structure."]}, "run_times": {"this_property": ["r²SCAN+rVV10 single point with electric field gradients (14 atoms, 100 k-points): 51 s on 4 vCPUs (Intel Xeon)."]}}